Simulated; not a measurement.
{"step": "As• + H₂ → As–H + H", "site": "a dangling bond on As, backed by one As, one Ga and one In", "place": "1.4 Å into the In₀.₅Ga₀.₅As from interface 2, the lower As-terminated (001) face of In₀.₅Ga₀.₅As under Al₂O₃", "stack": "Al₂O₃ on As-terminated In₀.₅Ga₀.₅As(001)", "series": ["a molecule that passivates one dangling bond and frees an H atom (at H108, a dangling bond on As, backed by one As, one Ga and one In) in a stack of Al₂O₃ on As-terminated In₀.₅Ga₀.₅As(001), by the molecule", "the step X• + H₂ → X–H + H (X is the site's own atom), at the dangling bonds in a stack of Al₂O₃ on As-terminated In₀.₅Ga₀.₅As(001)"], "model": "The clean cell has 247 atoms and is 11.8 × 11.7 Å in the plane. It repeats 20 Å of In₀.₅Ga₀.₅As and 12 Å of amorphous Al₂O₃, with no vacuum. The cell is a periodic stack of 20 Å of In₀.₅Ga₀.₅As(001), at its own r²SCAN lattice in the plane, and 12 Å of amorphous Al₂O₃, of about 3.2 g/cm³. The alloy is ordered, with In and Ga in alternate planes that are normal to the interface. The channel's two faces have 13 As–Al and 4 As–H bonds, and 4 As–As between their own atoms. The film has just enough oxygen to close every shell. The learned potentials NEP89 and PET-MAD melted the film and cooled it over about 110 ps, with restraints that kept the faces' chosen bonds, the layers and a small dipole, and kept it from crystallising. It was chosen from several such quenches for a clean gap and a weak field in the channel, in r²SCAN. r²SCAN made and undid 12 defects in it, to let it settle, and relaxed its atoms and its period. A real interface has many local structures, and this is only one model. Its faces' As was allowed to bond to the film's metal but not to O, which sets a large dipole. Seven As atoms there are threefold. In HSE06 the film's bands, and probably its defects' levels with them, lie 1.7 eV lower against the channel than on a cation-terminated (001) face, and the barrier for electrons is 1.1 eV in place of 2.8. Measured barriers are nearer the latter.", "method": "Plane-wave PAW DFT in our DFT code, with waves that fade out about a cutoff of 510 eV and end at 561, the one k-point (¼, ¼, ¼) and 0.01 eV of Gaussian smearing. A model of springs sketched routes for this step, with its possible partners and the sides from which they meet. A learned potential followed those, and proposed 2 routes. The meta-GGA r²SCAN took a single point at each one's top, and relaxed the ends of each, with all atoms free in a fixed lattice. It ran a climbing-image nudged elastic band of five inner images on 2 of them, and the one with about the lowest top is given, with a preference for the named bonds and for low ends. The screened hybrid HSE06 then relaxed that route's ends and band again. The values in the double range-separated hybrid HISS and the long-range corrected hybrid LC-ωPBE are single points on HSE06's structures. The values in r²SCAN+rVV10 and the GGA RPBE are single points on r²SCAN's structures. The periodic images of each stage's fitted dipole are removed by this study's own model of layered dielectrics. Every functional's start, top and end were solved with a search for lower electronic states. This is one step at one site of one model, and another mechanism can be lower. The energies have no vibrations, tunnelling or temperature.", "known_errors": "Against 10 measured activation energies of H₂'s reaction with dangling bonds and of the H's loss, with zero-point terms, HSE06 was 0.35 eV off on average (16% of their size). That missed our marks, but beat predicting no change between like cases. The others' mean misses were: HISS 0.36 eV (17%), r²SCAN 0.39 eV (18%). At the Si and Ge of a channel, its barriers counted from H₂ in the gas were on average 0.33 eV too low (21%), and its energies to free an H atom 0.48 eV too high (18%). Some of the measured barriers count from H₂ dissolved in the oxide, which could move that first error by 0.1 eV (6%) either way. Those are all in Si, SiGe, SiC or SiO₂, and no other material's, passivant's or step's energy was checked. In 162 cases drawn at random, a wider search from another seed found a top over 0.1 eV lower in r²SCAN for 11, by up to 1.05 eV (65% of its barrier). In 124 cases, VASP's r²SCAN barrier on the same structures differed by 0.01 eV on average (0.9%). A site alone was relaxed once from the clean stack's structure, with no search for lower forms. ", "notes": ["In HSE06 and r²SCAN the H that is given off ends bonded to Al182, and not as a free atom.", "In HSE06 the end lies under 0.03 eV below the top, and so is hardly a minimum.", "In r²SCAN the end reacted as it relaxed, so it was relaxed again with H248–H249 held apart, at about a learned potential's distance. It is no minimum, and energies that count from it depend on that distance.", "In r²SCAN the program warned that the band's barrier is doubtful.", "In r²SCAN no point of the path is higher than its end, which stands for the top.", "In HSE06, HISS and LC-ωPBE the top has spin or a change of bonds elsewhere in the stack. Its energy then depends on this thin cell, so no barrier or reaction energy uses it.", "In r²SCAN, r²SCAN+rVV10 and RPBE the start has spin or a change of bonds elsewhere in the stack. Its energy then depends on this thin cell, so no barrier or reaction energy uses it."], "conventions": "The reaction energy is the end's less the start's. Each is this route's own local minimum, with the reactants or the products side by side, and their lowest form can lie well under it. Atoms keep their numbers in the clean stack, but for added ones and the site's own H, which follow those, and z runs across the layers. Each near atom is given in one periodic image, so a bond may cross the cell's edge. An IAO charge is an atom's charge in our DFT code's intrinsic atomic orbitals.", "bonds_in_HSE06": {"broken": ["H248–H249"], "formed": ["As8–H248", "Al182–H249"]}, "reverse_barrier_eV": {"r²SCAN": 0.0, "r²SCAN+rVV10": 0.0, "RPBE": 0.0}, "reaction_energy_between_the_separated_parts_eV": {"HSE06": 1.56, "HISS": 1.47, "LC-ωPBE": 1.37, "r²SCAN": 1.7, "r²SCAN+rVV10": 1.66, "RPBE": 1.93}, "agreement_of_the_functionals": {"all_give_the_reaction_energy_one_sign": true}, "paths": {"HSE06": {"distance_along_it_angstrom": [0.0, 0.59, 1.32, 2.0, 2.68, 3.29, 3.87], "uncorrected_energy_eV": [0.0, 0.01, 0.04, 0.07, 0.27, 0.52, 0.5], "lengths_angstrom": {"As8–H248": [2.69, 2.56, 2.43, 2.31, 2.03, 1.62, 1.51], "Al182–H249": [3.37, 3.01, 2.47, 2.08, 1.87, 1.66, 1.62], "H248–H249": [0.75, 0.75, 0.75, 0.76, 0.81, 1.67]}}, "r²SCAN": {"distance_along_it_angstrom": [0.0, 0.59, 1.09, 1.76, 2.31, 2.84, 3.44], "uncorrected_energy_eV": [0.0, 0.01, 0.04, 0.1, 0.26, 0.51, 0.56], "lengths_angstrom": {"As8–H248": [2.64, 2.52, 2.42, 2.27, 2.02, 1.7, 1.51], "Al182–H249": [3.17, 2.79, 2.44, 2.08, 1.89, 1.71, 1.62], "H248–H249": [0.75, 0.75, 0.75, 0.77, 0.81, 1.08, 1.7]}}}, "hydrogen's_vibrations_in_r²SCAN": {"moving_atoms_with_all_others_held": ["H248", "H249"], "harmonic_modes_per_cm": {"start": [114, 255, 296, 450, 535, 4288], "top": [433, 547, 654, 879, 1702, 2101], "end": [433, 547, 654, 879, 1702, 2101], "H₂ in the gas": [4437]}, "zero_point_energy_to_add_eV": {"barrier": {"H": 0.023, "D": 0.017}, "reverse_barrier": {"H": 0.0, "D": 0.0}, "reaction_energy": {"H": 0.023, "D": 0.017}}}, "electrons_in_HSE06": {"gap of In₀.₅Ga₀.₅As, eV": 0.52, "start": {"iao_charges": {"H248": 0.0, "H249": 0.01, "As8": -0.16}, "hirshfeld_spins": {"As1": 0.73}, "localised orbitals over the valence edge of In₀.₅Ga₀.₅As": [{"eV": 0.53, "spin": "down", "filling": 0.0, "largest_shares": {"As1": 0.62}}]}, "top": {"iao_charges": {"H248": 0.09, "H249": -0.24, "As8": 0.0}, "hirshfeld_spins": {"As1": 0.74}}, "end": {"iao_charges": {"H248": 0.06, "H249": -0.27, "As8": 0.08}, "hirshfeld_spins": {"As1": 0.74}, "localised orbitals over the valence edge of In₀.₅Ga₀.₅As": [{"eV": 0.54, "spin": "down", "filling": 0.0, "largest_shares": {"As1": 0.62}}]}}, "ends_in_HSE06": {"start": [{"atom": "H248", "bonds_angstrom": {"H249": 0.748}}, {"atom": "H249", "bonds_angstrom": {"H248": 0.748}}, {"atom": "As8", "bonds_angstrom": {"As7": 2.478, "Ga14": 2.484, "In11": 2.642}, "bond_angles_degrees": [94.6, 102.7, 109.9]}], "end": [{"atom": "H248", "bonds_angstrom": {"As8": 1.514}}, {"atom": "H249", "bonds_angstrom": {"Al182": 1.619}}, {"atom": "As8", "bonds_angstrom": {"H248": 1.514, "As7": 2.457, "Ga14": 2.54, "In11": 2.658}, "bond_angles_degrees": [101.2, 102.0, 102.8, 113.3, 116.9, 118.3]}]}, "near_atoms_in_HSE06_angstrom": {"start": {"H249": [1.54, -0.7, 0.78], "H248": [0.87, -0.4, 0.92], "Al182": [-0.06, 0.98, -1.66], "O241": [-1.64, -0.97], "O159": [1.6, 1.31, -1.2], "O136": [0.47, -0.59, -2.38], "As8": [-1.65, -0.56, 1.87], "O167": [-2.21, -1.44, -1.39], "O156": [-0.35, -3.13, -0.81], "Al124": [2.3, -0.34, -2.33], "Al173": [-0.15, -2.29, -2.39], "Al233": [-2.96, 0.12, -1.4], "O131": [2.97, -1.41, -1.01], "O207": [-0.35, 1.95, -3.17], "Al130": [2.77, 2.36, -0.37], "Al111": [-2.24, -3.0, -0.55], "As1": [2.05, 2.59, 1.97], "In11": [0.2, -1.65, 3.41], "Al218": [4.25, -0.58, -0.08], "O197": [4.16, 1.18, -0.48], "As7": [-3.1, -2.57, 1.86], "Ga14": [-2.63, 1.18, 3.34], "As3": [-3.82, 2.12], "As4": [4.11, 2.22], "As23": [-4.01, -0.22, 4.84]}, "top, those over 0.1 Å from the start": {"H249": [0.0, 0.0, 0.0], "H248": [-0.89, -0.32, 0.76], "Al182": [-0.06, 0.83, -1.44], "O241": [-1.75, 1.37], "O159": [1.71, 1.29, -1.34], "O136": [0.51, -0.6, -2.51], "As8": [-1.66, -0.62, 2.15], "O167": [-2.36, -1.33], "Al173": [-0.06, -2.28, -2.45], "Al233": [-3.06, 0.22, -1.4], "O207": [-0.34, 1.91, -3.06], "In11": [0.35, -1.72, 3.46], "Ga14": [-2.74, 1.35, 3.31]}, "end, those over 0.1 Å from the start": {"H249": [0.13, 0.25, 0.1], "H248": [-0.41, 0.84], "Al182": [0.0, 0.87, -1.39], "O241": [-1.75, 1.38, -1.06], "O159": [1.79, 1.32, -1.41], "O136": [0.53, -0.58, -2.47], "As8": [-1.72, -0.67, 2.24], "O167": [-2.36, -1.32, -1.24], "O156": [-0.37, -3.04, -0.86], "Al173": [-0.06, -2.25, -2.44], "Al233": [-3.04, 0.23, -1.41], "O207": [-0.31, 1.94, -3.04], "As1": [1.99, 2.55, 1.9], "In11": [0.38, -1.77, 3.43], "O197": [4.21, 1.19, -0.38], "Ga14": [-2.8, 1.36, 3.32], "As3": [1.22, -3.86, 2.02]}}, "other_routes_in_r²SCAN": ["Its top lies 0.39 eV under the given one's, and in it As7–As8 also breaks."], "run_times": ["r²SCAN relaxation in our DFT code (247 atoms): 162 s on 16 vCPUs (AMD EPYC).", "r²SCAN single point with a search for lower states in our DFT code, 4 runs (246 to 248 atoms): 108 to 279 s each on 32 vCPUs (AMD EPYC, Intel Xeon).", "sketches of the reaction's routes from a model of springs: 4 s on 2 vCPUs (AMD EPYC).", "searches for saddles and their ends with a learned potential, and not DFT (248 atoms): 121 s on one shared H100.", "r²SCAN single point in our DFT code, 2 runs (248 atoms): 135 to 205 s each on 16 vCPUs (AMD EPYC, Intel Xeon).", "r²SCAN relaxation of a reaction's end in our DFT code, 6 runs (246 to 248 atoms): 244 to 1,442 s each on 16 vCPUs (AMD EPYC, Intel Xeon).", "r²SCAN elastic band in our DFT code, 2 runs (248 atoms): 1,462 to 1,501 s each on 32 vCPUs (AMD EPYC, Intel Xeon).", "HSE06 relaxation in our DFT code (247 atoms): 280 s on 32 vCPUs (AMD EPYC).", "HSE06 single point with a search for lower states in our DFT code, 5 runs (246 to 248 atoms): 49 to 55 s each on one H200.", "HSE06 relaxation of a reaction's end in our DFT code, 3 runs (246 to 248 atoms): 34 to 77 s each on one H200.", "HSE06 elastic band in our DFT code (248 atoms): 286 s on one H200.", "HISS single point with a search for lower states in our DFT code, 5 runs (246 to 248 atoms): 63 to 81 s each on one H200.", "RPBE single point with a search for lower states in our DFT code, 4 runs (246 to 248 atoms): 78 to 155 s each on 32 vCPUs (AMD EPYC, Intel Xeon).", "r²SCAN+rVV10 single point with a search for lower states in our DFT code, 4 runs (246 to 248 atoms): 88 to 212 s each on 32 vCPUs (AMD EPYC, Intel Xeon).", "LC-ωPBE single point with a search for lower states in our DFT code, 5 runs (246 to 248 atoms): 117 to 156 s each on one H200.", "r²SCAN displacements of hydrogen in our DFT code, 2 runs (248 atoms): 850 to 1,071 s each on 16 vCPUs (AMD EPYC)."]}